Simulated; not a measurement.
{"material": "amorphous B₆₅Al₃₅ oxide", "family": "silicate glasses and oxynitrides", "design": {"base": "B", "second": "Al", "second_percent": 35, "third": null, "third_percent": 0, "fourth": null, "fourth_percent": 0, "nitrogen": 0}, "nominal_atomic_percent": {"Al": 14.0, "B": 26.0, "O": 60.0}, "method": "One cell of this glass, which learned potentials quenched from the melt and DFT then relaxed. One cell's values scatter about the glass's. Springs kept the hot anions from pairing. So fast a quench leaves more disorder than a real glass has, and the composition may really crystallise or unmix. VASP then calculated the cells in r²SCAN+rVV10 at one k-point, without spin. A cell counts as relaxed if no force is over 0.15 eV/Å. A learned potential proposes how the ions follow a strain or a field, and directions in which it slides are pinned. That can leave one cell's modulus a fifth too high. The moduli are Voigt's averages, an upper bound. Neighbours are counted within 1.32 times the cation's usual distance to its three nearest anions, and their means are over the cations. The mean bond length averages each kind of bond's median. The formation energy is from the elements' crystals and molecules, whose runs had their own cutoff and k-meshes, with no correction. The electrons' responses are plain r²SCAN's. The spectrum is of independent electrons on a finer mesh, with the empty bands raised by HSE06's shift. Tauc's line is fitted where α is 30,000 to 200,000 per cm, and no gap is given where it ends well below the cells' lowest transitions. The index is at 633 nm, from ε∞ in a finite field, with that spectrum's dispersion.", "check_against_measurements": {"summary": "Against measurements on dense films and bulk glasses of oxides and oxynitrides, this method's mean error, and its root-mean-square error in a change, were: density 1% low and 5% (45 cases); Young's modulus 18% low and 21% (29 cases); index 1% high and 3% (34 cases); dielectric constant κ 3% low and 37% (76 cases); Tauc gap 13% low and 23% (31 cases, and 1 with no value). Over amorphous materials of all sorts, they were 1% high and 2% for 50 bond lengths, and 1% high and 13% for 53 coordination numbers. No formation energy or thermal conductivity was compared.", "properties": {"density": {"bar": "met", "least_change_taken_as_resolved": "12%"}, "Young's modulus": {"bar": "missed, with an error in a change of 21% (23% among films), against a bar of 11% and 64% for predicting no change", "least_change_taken_as_resolved": "26%"}, "refractive index": {"bar": "missed, with an error in a change of 4.1% among films, against a bar of 3.5% and 19% for predicting no change", "least_change_taken_as_resolved": "7%"}, "dielectric constant κ": {"bar": "missed, with an error in a change of 37% (45% among films), against a bar of 15% and 90% for predicting no change", "least_change_taken_as_resolved": "57%"}, "Tauc gap": {"bar": "missed, with an error in a change of 23%, against a bar of 9% and 39% for predicting no change", "least_change_taken_as_resolved": "26%"}, "mean bond length": {"bar": "missed, with an error in a change of 2.7% among films, against a bar of 2% and 22% for predicting no change", "least_change_taken_as_resolved": "4%"}, "mean coordination number": {"bar": "missed, with an error in a change of 13% (15% among films), against a bar of 10% and 69% for predicting no change", "least_change_taken_as_resolved": "17%"}}}, "atoms_in_the_cell": {"Al": 14, "B": 26, "O": 60}, "density_g_per_cm3": 2.122, "youngs_modulus_gpa": 36.089, "mean_coordination": 3.45, "mean_bond_length_angstrom": 1.55, "formation_energy_ev_per_atom": -2.72, "static_dielectric_constant": 4.301, "refractive_index": 1.501, "tauc_gap_ev": 7.232, "bulk_modulus_gpa": 16.335, "shear_modulus_gpa": 15.943, "electronic_dielectric_constant": 2.227, "hse06_gap_between_levels_at_gamma_ev": 6.244, "failures": [], "structure_from_the_learned_potential": {"cubic_cell_side_angstrom": 10.829, "positions_angstrom": {"Al": [[7.866, 4.04, 3.034], [7.691, 0.562, 0.306], [6.215, 2.988, 4.82], [5.534, 2.297, 1.663], [3.715, 0.765, 5.882], [4.954, 3.03, 6.832], [0.961, 0.378, 0.336], [10.743, 6.467, 9.343], [7.494, 8.435, 0.081], [3.405, 6.14, 2.333], [9.685, 9.782, 2.265], [10.658, 8.783, 10.752], [7.947, 4.118, 6.553], [1.566, 10.388, 3.98]], "B": [[3.624, 2.344, 8.664], [0.531, 5.945, 4.786], [4.536, 5.397, 4.841], [9.791, 0.736, 9.47], [3.02, 9.754, 7.531], [10.002, 0.92, 4.452], [7.439, 6.998, 6.852], [9.071, 4.204, 8.984], [8.725, 1.547, 2.728], [10.048, 7.436, 3.417], [1.085, 1.754, 5.653], [4.29, 8.041, 8.753], [4.857, 6.505, 10.627], [0.822, 6.642, 1.378], [7.463, 5.723, 1.217], [0.799, 10.415, 8.542], [3.111, 2.043, 0.304], [1.49, 4.165, 6.187], [2.062, 7.757, 4.128], [4.169, 4.774, 9.234], [7.431, 3.392, 10.761], [2.142, 5.513, 8.06], [5.573, 10.187, 1.588], [5.155, 7.219, 6.527], [8.675, 8.106, 8.528], [3.689, 9.153, 2.763]], "O": [[7.109, 4.431, 0.738], [0.417, 9.865, 1.362], [2.926, 1.942, 9.71], [4.371, 7.206, 7.658], [0.54, 4.72, 5.404], [4.751, 7.732, 9.998], [7.839, 3.872, 4.78], [10.789, 7.214, 2.261], [2.909, 5.281, 9.192], [8.642, 7.534, 7.295], [9.954, 8.073, 9.164], [1.407, 8.793, 4.614], [10.483, 0.279, 8.322], [6.672, 2.876, 6.708], [8.862, 2.788, 2.299], [4.424, 3.529, 8.572], [4.965, 4.273, 5.547], [3.754, 9.958, 6.409], [1.078, 6.3, 8.108], [10.727, 0.085, 3.62], [4.119, 2.778, 0.794], [9.268, 3.981, 7.667], [4.65, 6.644, 5.394], [8.145, 3.374, 9.638], [3.059, 10.267, 3.114], [8.489, 0.434, 9.627], [8.727, 1.205, 4.086], [1.595, 2.807, 6.308], [8.016, 5.668, 2.451], [0.609, 7.133, 0.062], [2.036, 0.878, 5.127], [10.185, 6.515, 4.449], [7.147, 6.821, 0.529], [9.703, 5.165, 9.704], [5.452, 0.599, 2.038], [4.845, 9.106, 2.04], [6.573, 9.945, 0.608], [8.633, 0.451, 1.865], [3.537, 9.173, 8.653], [7.593, 8.504, 9.194], [5.176, 5.376, 9.834], [3.796, 1.709, 7.469], [4.92, 1.796, 5.248], [4.501, 6.336, 1.057], [2.46, 4.813, 6.912], [6.25, 3.114, 3.037], [9.341, 8.567, 3.478], [1.825, 5.83, 1.68], [6.851, 2.155, 0.375], [3.119, 7.87, 3.135], [10.588, 1.575, 5.487], [1.017, 9.911, 9.833], [10.514, 1.319, 10.472], [4.095, 5.209, 3.596], [1.768, 6.472, 4.452], [9.054, 8.987, 0.715], [1.731, 10.28, 7.561], [2.247, 1.297, 1.007], [7.246, 5.68, 6.789], [6.379, 7.83, 6.554]]}}, "structure_relaxed_by_dft": {"cubic_cell_side_angstrom": 10.82, "positions_angstrom": {"Al": [[7.864, 4.053, 3.034], [7.678, 0.566, 0.304], [6.232, 2.97, 4.82], [5.523, 2.3, 1.669], [3.72, 0.754, 5.866], [4.964, 3.015, 6.823], [0.958, 0.38, 0.347], [10.746, 6.477, 9.329], [7.484, 8.441, 0.066], [3.417, 6.133, 2.319], [9.673, 9.782, 2.258], [10.652, 8.782, 10.736], [7.949, 4.121, 6.549], [1.554, 10.385, 3.963]], "B": [[3.626, 2.336, 8.655], [0.523, 5.939, 4.808], [4.515, 5.368, 4.828], [9.771, 0.758, 9.461], [3.005, 9.728, 7.519], [9.979, 0.917, 4.457], [7.42, 6.994, 6.845], [9.078, 4.204, 8.98], [8.717, 1.56, 2.719], [10.021, 7.421, 3.415], [1.077, 1.732, 5.669], [4.286, 8.023, 8.752], [4.91, 6.498, 10.627], [0.816, 6.631, 1.374], [7.446, 5.736, 1.216], [0.786, 10.418, 8.525], [3.105, 2.048, 0.311], [1.483, 4.151, 6.211], [2.06, 7.745, 4.13], [4.196, 4.768, 9.233], [7.427, 3.394, 10.763], [2.165, 5.514, 8.067], [5.563, 10.178, 1.582], [5.132, 7.199, 6.509], [8.673, 8.112, 8.501], [3.681, 9.134, 2.75]], "O": [[7.103, 4.434, 0.745], [0.42, 9.849, 1.366], [2.931, 1.93, 9.703], [4.37, 7.191, 7.654], [0.529, 4.718, 5.439], [4.783, 7.728, 9.989], [7.84, 3.898, 4.778], [10.742, 7.17, 2.248], [2.941, 5.294, 9.196], [8.633, 7.548, 7.263], [9.952, 8.078, 9.142], [1.403, 8.792, 4.597], [10.476, 0.317, 8.31], [6.685, 2.87, 6.703], [8.862, 2.805, 2.294], [4.43, 3.52, 8.566], [4.963, 4.253, 5.538], [3.753, 9.94, 6.405], [1.102, 6.306, 8.108], [10.705, 0.096, 3.607], [4.115, 2.793, 0.796], [9.271, 3.969, 7.661], [4.615, 6.615, 5.388], [8.157, 3.374, 9.647], [3.046, 10.25, 3.098], [8.467, 0.455, 9.61], [8.709, 1.228, 4.084], [1.581, 2.792, 6.323], [8.001, 5.687, 2.451], [0.606, 7.137, 0.058], [2.035, 0.871, 5.121], [10.168, 6.511, 4.457], [7.119, 6.829, 0.513], [9.708, 5.173, 9.696], [5.438, 0.602, 2.029], [4.838, 9.089, 2.023], [6.567, 9.941, 0.6], [8.621, 0.456, 1.86], [3.512, 9.146, 8.65], [7.591, 8.512, 9.171], [5.215, 5.364, 9.824], [3.798, 1.705, 7.453], [4.94, 1.774, 5.242], [4.533, 6.318, 1.061], [2.468, 4.789, 6.93], [6.259, 3.106, 3.038], [9.332, 8.569, 3.472], [1.837, 5.837, 1.671], [6.842, 2.159, 0.384], [3.117, 7.85, 3.128], [10.568, 1.541, 5.512], [1.001, 9.923, 9.824], [10.496, 1.319, 10.48], [4.068, 5.177, 3.582], [1.759, 6.465, 4.476], [9.045, 8.989, 0.702], [1.712, 10.253, 7.539], [2.238, 1.304, 1.015], [7.234, 5.67, 6.832], [6.36, 7.816, 6.519]]}}, "run_times": ["melt and quench on the learned potential PET-MAD-S 1.6 (with VASP's single points, to correct its pressure), 6 runs (100 atoms): 6,626 to 6,949 s each on 4 vCPUs (AMD EPYC).", "r²SCAN+rVV10 relaxation in VASP, 6 runs (100 atoms): 188 to 558 s each on 16 vCPUs (AMD EPYC, Intel Xeon).", "r²SCAN response to a field in VASP, 4 runs (100 atoms): 695 to 1,172 s each on 16 vCPUs (AMD EPYC, Intel Xeon).", "r²SCAN response to a field in VASP (again, by damped steps, as the Born charges had missed their sum rule) (100 atoms): 1,668 s on 16 vCPUs (AMD EPYC).", "r²SCAN+rVV10 force constants in VASP, 4 runs (100 atoms): 382 to 650 s each on 16 vCPUs (AMD EPYC, Intel Xeon).", "r²SCAN+rVV10 elastic constants in VASP, 6 runs (100 atoms): 567 to 838 s each on 16 vCPUs (AMD EPYC, Intel Xeon).", "HSE06 levels in VASP, 4 runs (100 atoms): 76 to 130 s each on 16 vCPUs (AMD EPYC, Intel Xeon).", "r²SCAN optical spectrum in VASP, 4 runs (100 atoms): 345 to 564 s each on 16 vCPUs (AMD EPYC, Intel Xeon)."]}